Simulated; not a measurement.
{"formula": "YAuSe2", "space_group": "Pmn2_1", "property": "phonon spectrum", "method": {"name": "harmonic phonons by finite displacements in r²SCAN+rVV10", "program": "The DFT code for the forces and phonopy 4.13 for the interpolation, with our own scripts for the force constants and sums", "known_error": "In our tests of r²SCAN on insulators without moments, the highest optical frequency at Γ, without any longitudinal shift, was typically 1.3% from the measured one (91 crystals) and the entropy at 298 K 1.2% (62), with nine in ten within about 6 and 4%, but one soft polar mode was 30% too low."}, "notes": ["The force constants are from frozen waves at 8 distinct wavevectors, on a superlattice that is at least 8 Å across.", "The LO–TO splitting is from Born charges and ε∞ found by perturbation theory with r²SCAN.", "The optical frequencies at Γ are without the shift of the longitudinal modes.", "On a superlattice under 10 Å across the displacements may be off by 5% or more, since it has few of the long waves on which they rest.", "The sums over the modes are given whether or not the crystal survives to each temperature, and leave out anharmonicity and thermal expansion.", "An instability between the calculated wavevectors could be missed, as could a weak one to a uniform strain.", "The Debye temperature is that of a Debye spectrum with the same mean frequency, and can lie far from the usual one, which rests on the sound waves.", "The dispersion's lines are in the reciprocal axes of the conventional cell, and run from Γ up to the wave that doubles the primitive cell. A point with * is interpolated, which is least sure for the lowest branches, and can make a real mode imaginary. At ζ = 0 the longitudinal modes have their shift for that direction. On a superlattice under 10 Å across, a low mode with * can be off by half or more, as one was in our test of HfVGe.", "Wavevectors q are in the reciprocal axes of the conventional cell.", "The values leave out spin–orbit coupling.", "The remaining notes are on the crystal's structure and ground state.", "The gap in r²SCAN+rVV10 is typically 20 to 30% too narrow, by our tests.", "With spin–orbit coupling a gap in r²SCAN+rVV10 is usually too narrow, so it needn't be nearer the real one than the gap without."], "values": {"has_imaginary_modes": false, "highest_frequency_cm-1": 239, "optical_frequencies_at_gamma_cm-1": [32, 37, 42, 44, 48, 55, 59, 119, 120, 125, 131, 159, 161, 163, 167, 175, 181, 186, 212, 230, 236], "highest_longitudinal_frequency_at_gamma_cm-1": 239, "frequencies_at_zone_boundary_cm-1": {"q = (1/2, 0, 1/2)": [19, 19, 32, 32, 46, 46, 54, 54, 65, 65, 131, 131, 143, 143, 157, 157, 169, 169, 182, 182, 200, 200, 232, 232], "q = (1/2, 1/2, 0)": [24, 24, 34, 34, 46, 46, 53, 53, 65, 65, 133, 133, 152, 152, 161, 161, 164, 164, 189, 189, 196, 196, 232, 232], "q = (1/2, 0, 0)": [29, 29, 37, 37, 43, 43, 51, 51, 84, 84, 128, 128, 143, 143, 152, 152, 166, 166, 191, 191, 198, 198, 233, 233], "q = (0, 1/2, 0)": [30, 32, 35, 35, 44, 47, 47, 50, 83, 84, 101, 102, 118, 119, 160, 161, 169, 170, 189, 191, 203, 220, 236, 237], "q = (0, 1/2, 1/2)": [30, 30, 34, 34, 37, 37, 42, 42, 48, 48, 125, 125, 136, 136, 157, 157, 169, 169, 186, 186, 202, 202, 232, 232], "q = (0, 0, 1/2)": [31, 31, 34, 34, 44, 44, 45, 45, 84, 84, 101, 101, 124, 124, 157, 157, 171, 171, 190, 190, 206, 206, 235, 235], "q = (1/2, 1/2, 1/2)": [33, 33, 35, 35, 44, 44, 54, 54, 87, 87, 121, 121, 139, 139, 154, 154, 163, 163, 188, 188, 203, 203, 233, 233]}, "dispersion_cm-1": {"(ζ, 0, 0)": {"ζ = 0": [0, 0, 0, 32, 37, 42, 46, 48, 55, 59, 120, 120, 125, 131, 161, 163, 167, 175, 181, 186, 212, 216, 230, 236], "ζ = 1/8*": [13, 18, 26, 33, 38, 41, 47, 51, 61, 73, 114, 116, 130, 132, 162, 162, 168, 174, 180, 185, 210, 214, 230, 236], "ζ = 1/4*": [24, 30, 33, 35, 40, 41, 46, 50, 90, 99, 103, 105, 135, 136, 160, 161, 168, 169, 180, 186, 207, 210, 231, 235], "ζ = 3/8*": [29, 29, 36, 36, 44, 45, 47, 48, 90, 91, 117, 122, 139, 140, 154, 158, 164, 168, 185, 189, 202, 203, 232, 234], "ζ = 1/2": [29, 29, 37, 37, 43, 43, 51, 51, 84, 84, 128, 128, 143, 143, 152, 152, 166, 166, 191, 191, 198, 198, 233, 233]}, "(0, ζ, 0)": {"ζ = 0": [0, 0, 0, 32, 37, 44, 44, 55, 55, 59, 119, 120, 125, 133, 159, 161, 163, 175, 181, 186, 206, 222, 230, 239], "ζ = 1/8*": [11, 13, 17, 32, 39, 44, 45, 55, 58, 58, 119, 120, 121, 131, 159, 162, 164, 173, 181, 189, 205, 221, 231, 239], "ζ = 1/4*": [21, 22, 30, 33, 42, 44, 47, 56, 60, 67, 113, 118, 119, 125, 160, 162, 166, 171, 183, 193, 202, 221, 233, 239], "ζ = 3/8*": [28, 28, 34, 35, 43, 45, 48, 53, 71, 81, 102, 114, 118, 119, 160, 161, 168, 170, 186, 193, 202, 220, 235, 238], "ζ = 1/2": [30, 32, 35, 35, 44, 47, 47, 50, 83, 84, 101, 102, 118, 119, 160, 161, 169, 170, 189, 191, 203, 220, 236, 237]}, "(0, 0, ζ)": {"ζ = 0": [0, 0, 0, 32, 38, 42, 44, 48, 59, 65, 119, 120, 129, 131, 159, 161, 167, 167, 176, 181, 212, 218, 233, 236], "ζ = 1/8*": [9, 14, 19, 32, 39, 43, 44, 50, 57, 66, 120, 121, 125, 128, 159, 161, 167, 168, 178, 182, 211, 217, 234, 236], "ζ = 1/4*": [18, 25, 31, 33, 41, 42, 45, 53, 58, 70, 116, 121, 122, 122, 158, 160, 168, 170, 183, 185, 209, 213, 234, 236], "ζ = 3/8*": [25, 31, 33, 34, 42, 44, 45, 48, 71, 81, 104, 112, 124, 124, 157, 158, 170, 171, 188, 189, 207, 208, 234, 235], "ζ = 1/2": [31, 31, 34, 34, 44, 44, 45, 45, 84, 84, 101, 101, 124, 124, 157, 157, 171, 171, 190, 190, 206, 206, 235, 235]}}, "density_of_states": {"bin_width_cm-1": 20, "percent_of_modes": [0, 17, 16, 5, 4, 5, 9, 7, 13, 11, 6, 8]}, "mean_frequency_cm-1": 120, "mean_frequency_by_element_cm-1": {"Y": 121, "Au": 61, "Se": 148}, "debye_temperature_of_the_mean_frequency_K": 229, "widest_gap_cm-1": 8, "branch_groups": [{"branches": 22, "range_cm-1": [0, 222], "kinetic_energy_percent": {"Se": 49, "Y": 27, "Au": 24}}, {"branches": 2, "range_cm-1": [230, 239], "kinetic_energy_percent": {"Se": 64, "Au": 34}}], "zero_point_energy_meV_per_atom": 22.2, "vibrational_free_energy_meV_per_atom": {"50 K": 20, "100 K": 12, "200 K": -17, "298 K": -58, "600 K": -228, "1000 K": -513}, "vibrational_entropy_J_per_K_mol_atoms": {"50 K": 9.8, "100 K": 20.5, "200 K": 35.3, "298 K": 44.7, "600 K": 61.8, "1000 K": 74.5}, "isochoric_heat_capacity_J_per_K_mol_atoms": {"50 K": 11.9, "100 K": 18.9, "200 K": 23.1, "298 K": 24.1, "600 K": 24.7, "1000 K": 24.9}, "isochoric_specific_heat_at_298_K_J_per_g_K": 0.217, "mean_on_site_force_constant_N_per_m": {"Y": 92, "Au": 92, "Se": 118}, "rms_displacement_along_one_axis_at_298_K_Å": {"Y": 0.118, "Au": 0.17, "Se": 0.114}, "rms_displacement_along_one_axis_at_0_K_Å": {"Y": 0.046, "Au": 0.047, "Se": 0.044}, "rms_displacement_by_axis_at_298_K_Å": {"Y": {"a": 0.102, "b": 0.122, "c": 0.129}, "Au": {"a": 0.195, "b": 0.161, "c": 0.151}, "Se": {"a": 0.117, "b": 0.111, "c": 0.116}}}, "structure": {"cell": {"a": 4.243, "b": 7.33, "c": 6.412}, "sites": [["Y", "2a", 0, 0.2481, 0], ["Au", "2a", 0, 0.7626, 0.058], ["Se", "2a", 0, 0.5361, 0.3348], ["Se", "2a", 0, 0.9348, 0.7292]], "relaxed_in": "r²SCAN+rVV10", "starting_structure": "a calculated one from the Alexandria database"}, "ground_state": {"method": "r²SCAN+rVV10", "program": "dft", "energy_above_hull_meV_per_atom": 68, "magnetic_order": "none"}, "notes_on_the_results": {"notes": ["The zone's boundary is listed only where a wave doubles the cell. The softest mode there has 78% of its kinetic energy on Au and 20% on Se. Au moves furthest."]}, "run_times": {"this_property": ["r²SCAN+rVV10 single point, 17 runs (8 atoms, 128 k-points): 25 to 34 s each on 4 vCPUs (AMD EPYC), summing to 8.5 min.", "r²SCAN+rVV10 single point, 48 runs (16 atoms): from 15 s to 25 s (both of those: 64 k-points) on 16 vCPUs, summing to 15 min.", "r²SCAN DFPT permittivity and Born charges with their ground state (8 atoms, 90 k-points, further k-points of its own for the field's response): 44 s on 16 vCPUs (AMD EPYC).", "phonopy, phonon spectrum and thermal properties from given force constants (8 atoms): 2 s on 4 vCPUs (AMD EPYC).", "phonopy, phonon density of states from given force constants (8 atoms): 2 s on 4 vCPUs (AMD EPYC).", "phonopy, phonon dispersion from given force constants (8 atoms): 2 s on 4 vCPUs (AMD EPYC).", "Together these used 4.7 vCPU-hours."]}}